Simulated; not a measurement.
{"fragment": "Ir(CH2CHCH2)3", "formula": "IrC9H15", "face": "Ir(100)", "about": "Part of a network of reactions for the thermal atomic layer deposition of Ir on itself. The slab was cut from the crystal at rev-vdW-DF2's lattice (a = 3.859 Å), and is 7.7 Å thick, with its lowest 60% of atoms held. In rev-vdW-DF2 its surface energy is 22% above that of the lowest face that was tried, (111). In rev-vdW-DF2's tests of this slab with Cl, CO and an adatom, a finer k-mesh than the energies' moved an energy of adsorption by up to 0.009 eV (0.5%), a wider cell (where the site was the same) by 0.02 eV (0.9%), and more held layers by 0.06 eV (3.3%), where the percentages are of those energies' mean size. This face is as it was cut. A real clean Ir(100) takes on a denser, nearly hexagonal top layer, which many adsorbates undo, and which wasn't calculated.", "method": "Plane-wave PAW DFT. rev-vdW-DF2 made the structures and vibrations, from starts that learned potentials proposed, and r²SCAN+rVV10, optB88-vdW and RPBE are single points on those structures. optB88-vdW is close kin to rev-vdW-DF2, so their agreement shows little, and RPBE has no dispersion, so it binds large fragments too weakly. A star marks what is adsorbed. Each fragment is alone in its cell on a clean face, where a film that grows is crowded and rough. Energies are electronic, with no zero-point energy unless they say so. The slab is Ir125, with its lowest 75 atoms held, in a cell of 1.86 nm² by 27.5 Å, with a dipole correction. Its k-mesh is 2×2 shifted for structures and 3×3 shifted for energies, which are extrapolated from a Gaussian smearing of 0.2 eV. Each energy had a search for lower electronic states. rev-vdW-DF2's also tested for a magnet, and the other methods have spin only where it found one. Free molecules and solids were relaxed in rev-vdW-DF2 too, in cells and meshes of their own, and each method has one cutoff for them and the slab. Atoms count as bonded within 1.22 times the sum of their covalent radii plus 0.1 Å, and hollows of different stacking aren't told apart. Wavenumbers are with the slab held still, so by the reduced mass the stretch of a bond to one of its atoms is too low, by up to about half where that atom is much the lighter.", "search": "The learned potential PET-MAD relaxed 112 starts, which were made by bringing the free molecule down onto the face, so a form that lies behind a barrier isn't among them. It then tried 96 changes to the lowest. Another learned potential relaxed 144 more starts. DFT relaxed 4 of the proposed structures. Its metal stayed off the slab. ", "known_errors": ["Against 9 binding energies of H, O and small molecules on Ru, Rh and Ir, derived from measurements, the mean absolute error was 0.33 eV (29% of the mean size) in rev-vdW-DF2, 0.49 (43%) in r²SCAN+rVV10, 0.33 (29%) in optB88-vdW and 0.29 (25%) in RPBE. In rev-vdW-DF2, all of them were too strong. RPBE's error is mostly that of NH₃ and two alkanes, which it binds too weakly or not at all. In rev-vdW-DF2, 7 differences between them of over 0.2 eV (0.61 on average) were 25% off, and 100% had the right sign. So rev-vdW-DF2 missed our pass mark (0.2 eV and 25%, with differences under 50% off and 85% right in sign). Trends between faces are barely tested. No measured case had a halogen, a precursor or a large ligand, or was on Mo or a compound.", "In all 26 whole reactions that were checked against tabulated enthalpies (of metal halides, carbonyls and RuO₄), all four methods put the way from the gaseous precursor to the film too far uphill, by a mean 1.6 to 1.9 eV a molecule (47% to 57% of the mean size). Their spread doesn't show this error, and how it's shared among the steps is unknown.", "A random 75 early fragments were searched again, about three times as hard and from another seed. In rev-vdW-DF2 that found a state over 0.1 eV lower (3% of a mean formation energy) in 6 of them, by at most 0.8 eV. The larger ones among them had had about 50 to 65 starts on PET-MAD, where later ones have 112."], "first_starts_that_became_something_else_on_PET-MAD": {"Ir(CH2CHCH2)2* + CH2CHCH2*": 3, "Ir(CH2CHCH2)2(CH2CCH2)* + H*": 2}, "adsorption_energy_eV": {"reaction": "Ir(CH2CHCH2)3(g) → Ir(CH2CHCH2)3*", "rev-vdW-DF2": -1.79, "r²SCAN+rVV10": -2.21, "optB88-vdW": -1.79, "RPBE": -0.21, "range": "2.00 eV, 133% of their mean size (0.42 eV without RPBE)", "signs": "agree"}, "formation_energy_eV": {"reaction": "Ir(solid) + 9 CH4(g) → Ir(CH2CHCH2)3* + 10.5 H2(g)", "rev-vdW-DF2": 8.97, "r²SCAN+rVV10": 9.61, "optB88-vdW": 8.9, "RPBE": 11.55, "range": "2.65 eV, 27% of their mean size (0.71 eV without RPBE)", "signs": "agree"}, "desorption": {"about": "Whole, by detailed balance with an ideal gas, assuming that every collision sticks with no barrier, on 15 sites a nm². It may react sooner. The adsorbate's atoms vibrate harmonically on a rigid slab, with imaginary modes and those under 50 cm⁻¹ raised to that, which understates the entropy of what is loosely bound.", "°C": [200, 300, 400], "rev-vdW-DF2_zero_point_change_on_adsorbing_eV": -0.06, "free_energy_of_adsorption_at_10_Pa_eV": {"rev-vdW-DF2": [-0.44, -0.15, 0.13], "r²SCAN+rVV10": [-0.87, -0.58, -0.3], "optB88-vdW": [-0.44, -0.16, 0.13]}, "log10_rate_constant_per_s": {"rev-vdW-DF2": [-1.0, 2.3, 4.6], "r²SCAN+rVV10": [-5.6, -1.5, 1.4], "optB88-vdW": [-1.1, 2.2, 4.5], "range": [4.6, 3.8, 3.2]}, "unbound_at_this_structure_or_too_weakly_bound_for_a_rate_in": ["RPBE"]}, "in_rev-vdW-DF2": {"bonded": "C to 1 Ir (×3)", "bonds_to_the_slab_Å": {"C2–Ir(s)": [2.13], "C5–Ir(s)": [2.16], "C7–Ir(s)": [2.15]}, "own_bonds_Å": {"Ir1–C5": 2.45, "C2–C5": 1.5, "Ir1–H6": 1.95, "C5–H6": 1.16, "C5–C7": 1.5, "Ir1–C10": 2.19, "Ir1–C13": 2.11, "C10–C13": 1.42, "Ir1–C15": 2.12, "C13–C15": 1.44, "Ir1–C18": 2.23, "Ir1–C21": 2.15, "C18–C21": 1.41, "Ir1–C23": 2.11, "C21–C23": 1.45}, "bader_charge_e": 0.23, "bader_charges_e": {"Ir1": 0.57, "C2": -0.1, "C5": -0.15, "C7": -0.18, "C10": -0.13, "C13": -0.05, "C15": -0.09, "C18": -0.1, "C21": -0.08, "C23": -0.07}, "work_function_eV": {"clean": 5.81, "with_it": 4.28}, "d_band_centre_of_the_bonded_atoms_when_clean_eV": -2.03, "largest_move_of_a_slab_atom_Å": 0.08, "wavenumbers_cm-1": "29 35 44 62 84 102 135 148 161 193 206 230 323 351 385 398 408 435 443 453 489 574 587 595 662 695 711 772 794 802 820 873 903 905 917 929 948 960 974 989 992 1005 1010 1019 1022 1106 1141 1156 1165 1208 1212 1268 1344 1372 1375 1387 1444 1455 1464 1467 2381 2689 2940 2973 2979 2996 3002 3012 3012 3023 3072 3086 3093 3098 3117", "poses_and_their_eV_above_it_on_the_structures_mesh": [["C to 1 Ir (×3)", 0.0], ["C to 1 Ir (×2)", 0.21], ["C to 1 Ir (×3)", 0.3]], "structure_Å": "Ir1 0.00 0.00 4.12; C2 -2.69 -0.62 2.09; H3 -3.34 0.13 2.56; H4 -2.83 -1.61 2.54; C5 -1.25 -0.22 2.02; H6 -0.55 -0.99 2.54; C7 -0.92 1.24 2.10; H8 -1.72 1.86 2.52; H9 0.08 1.52 2.53; C10 -1.84 0.66 5.09; H11 -2.73 0.03 5.00; H12 -1.98 1.71 4.81; C13 -0.84 0.31 6.03; H14 -0.93 -0.58 6.66; C15 0.40 1.04 5.93; H16 1.24 0.70 6.54; H17 0.38 2.11 5.73; C18 2.16 0.06 3.56; H19 2.42 0.51 2.60; H20 2.65 0.48 4.44; C21 1.65 -1.26 3.56; H22 1.53 -1.81 2.62; C23 1.05 -1.71 4.79; H24 0.49 -2.65 4.78; H25 1.55 -1.50 5.74; Ir(s) -3.31 -0.81 0.06; Ir(s) -0.60 -0.82 0.05; Ir(s) -0.60 1.90 0.07"}, "run_times": ["a search for a fragment's poses with the learned potential PET-MAD (150 atoms): 2,155 s on 16 vCPUs (Intel Xeon).", "relaxations with a learned potential, and not DFT (150 atoms): 23 s on one shared H100.", "rev-vdW-DF2 relaxation of a slab, 5 runs (125 to 150 atoms): 186 to 2,147 s each on 16 vCPUs (AMD EPYC, Intel Xeon).", "a run of the DFT code that needed more memory, 2 runs (125 to 150 atoms): 256 to 365 s each on 16 vCPUs (AMD EPYC, Intel Xeon).", "rev-vdW-DF2 single point on a slab, with a search for lower electronic states, 2 runs (125 to 150 atoms): 754 to 1,316 s each on 32 vCPUs (AMD EPYC, Intel Xeon).", "r²SCAN+rVV10 single point on a slab, with a search for lower electronic states, 2 runs (125 to 150 atoms): 467 to 524 s each on 16 vCPUs (AMD EPYC).", "optB88-vdW single point on a slab, with a search for lower electronic states, 2 runs (125 to 150 atoms): 178 to 267 s each on 16 vCPUs (AMD EPYC, Intel Xeon).", "RPBE single point on a slab, with a search for lower electronic states, 2 runs (125 to 150 atoms): 165 to 227 s each on 16 vCPUs (AMD EPYC).", "rev-vdW-DF2 single point on a slab, with a search for lower electronic states (125 atoms): 92 s on 16 vCPUs (AMD EPYC).", "rev-vdW-DF2 force constants of an adsorbate by finite differences in the DFT code, 5 runs (150 atoms): 1,362 to 3,840 s each on 16 vCPUs (AMD EPYC, Intel Xeon)."]}